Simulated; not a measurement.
{"formula": "Ti3Mo2Si3", "space_group": "Amm2", "property": "relaxed structure and formation energy", "method": {"name": "r²SCAN", "program": "dft", "known_error": "On alloys and other crystals with few anions or none in our tests, it missed measured formation enthalpies by 0.05 eV per atom and volumes by 1.5% on average. Its competing phases and elements may have used any of our builds. Put on one zero, their energies agreed within 0.13 meV per atom in nine of ten, but about one magnetic run in fifty ended in another state."}, "notes": ["A learned potential took the relaxation's first steps, and DFT finished it. No distortion of lower symmetry was looked for, except any that an order of spins or orbitals brings, so the crystal may be unstable against one.", "The hull is built from a list of measured and predicted phases of these elements, in the same method. Most of those were relaxed by a learned potential and then loosely by DFT, which in a few left the potential's cell as it was.", "In our tests the cohesive energies of 22 transition metals missed by 0.4 eV per atom on average, and a compound carries its elements' errors in proportion.", "The states at the Fermi level are averaged over about 0.1 eV.", "A label such as Ti1 counts that element's sites, in the structure's order.", "The formation energy is relative to ω-Ti (lower in r²SCAN than its usual form), bcc Mo and diamond Si.", "Our list of phases has no other structure of this formula, so none was compared.", "The relaxed crystal is itself among the listed phases, one from the Materials Project."], "caution": "Some of these results are doubtful; see the notes after them.", "structure": {"cell": {"a": 5.033, "b": 12.637, "c": 7.417}, "sites": [["Ti", "4d", 0, 0.1147, 0], ["Ti", "8f", 0.2503, 0.1664, 0.3871], ["Mo", "2a", 0, 0, 0.6351], ["Mo", "2b", 0.5, 0, 0.1537], ["Mo", "4e", 0.5, 0.1315, 0.7569], ["Si", "2a", 0, 0, 0.2836], ["Si", "2b", 0.5, 0, 0.501], ["Si", "4d", 0, 0.199, 0.6863], ["Si", "4e", 0.5, 0.1936, 0.0804]], "relaxed_in": "r²SCAN", "before_relaxation": {"source": "a calculated one from the Materials Project", "space_group": "Amm2", "cell": {"a": 5.053, "b": 12.689, "c": 7.442}, "sites": [["Ti", "4d", 0, 0.1166, 0], ["Ti", "8f", 0.2497, 0.1668, 0.3851], ["Mo", "2a", 0, 0, 0.631], ["Mo", "2b", 0.5, 0, 0.1512], ["Mo", "4e", 0.5, 0.1309, 0.7552], ["Si", "2a", 0, 0, 0.2803], ["Si", "2b", 0.5, 0, 0.498], ["Si", "4d", 0, 0.1981, 0.685], ["Si", "4e", 0.5, 0.1937, 0.0787]]}}, "values": {"formation_energy_eV_per_atom": -0.622, "energy_above_hull_meV_per_atom": 93, "cohesive_energy_eV_per_atom": 5.54, "band_gap_eV": 0.0, "states_at_fermi_level_per_eV_per_atom": 0.59, "unenhanced_sommerfeld_coefficient_mJ_per_K2_per_mol_of_atoms": 1.39, "density_g_per_cm3": 5.91, "volume_Å3_per_atom": 14.74, "magnetic_order": "ferromagnetic", "kind_of_order_is_decided_in_this_method": false, "net_moment_μB_per_formula_unit": 0.38, "dimensions_of_bonding": 3, "is_polar": true, "nearest_neighbours_Å": {"Mo–Si": 2.51, "Ti–Ti": 2.51, "Ti–Si": 2.55}, "neighbours": {"Ti1": "5 Si at 2.55 to 2.77 Å, 5 Ti (1 at 2.90, 2 at 3.15 and 2 at 3.20 Å) and 5 Mo (1 at 3.07, 2 at 3.10 and 2 at 3.12 Å)", "Ti2": "4 Ti (2 at 2.51 to 2.52 and 2 at 3.15 to 3.20 Å), 6 Si at 2.57 to 2.62 Å and 4 Mo at 3.00 to 3.06 Å", "Mo1 and Mo3": "5 Si at 2.52 to 2.71 Å, 6 Ti at 3.01 to 3.10 Å and 4 Mo at 3.15 to 3.38 Å", "Mo2": "5 Si (2 at 2.51, 1 at 2.58 and 2 at 2.69 Å), 8 Ti (4 at 3.00 and 4 at 3.12 Å) and 2 Mo at 3.38 Å", "Si1": "6 Ti (2 at 2.55 and 4 at 2.57 Å) and 3 Mo (1 at 2.61 and 2 at 2.69 Å)", "Si2": "5 Mo (2 at 2.52, 1 at 2.58 and 2 at 2.71 Å) and 4 Ti at 2.59 Å", "Si3": "3 Mo (1 at 2.54 and 2 at 2.71 Å), 6 Ti (1 at 2.56, 4 at 2.59 and 1 at 2.73 Å) and 2 Si at 2.96 Å", "Si4": "3 Mo (1 at 2.51, 1 at 2.52 and 1 at 2.57 Å), 6 Ti (2 at 2.60, 2 at 2.62 and 2 at 2.77 Å) and 2 Si at 2.96 Å"}, "lowest_mixture_of_other_formulas": [{"formula": "Ti2MoSi2", "space_group": "P4/mbm", "share_of_atoms": 0.625, "formation_energy_eV_per_atom": -0.751, "structure_is_from": "Alexandria"}, {"formula": "TiMoSi", "space_group": "Pnma", "share_of_atoms": 0.375, "formation_energy_eV_per_atom": -0.655, "structure_is_by_analogy": true}], "energy_above_that_mixture_meV_per_atom": 93}, "notes_on_the_results": {"notes": ["The magnetic order is undecided, since a rougher run with opposed spins, which are slight within the atomic spheres, ended near or below parallel spins and wasn't followed up. DFT often gives a metal weak moments that the real one lacks, so this one's may not be real."]}, "run_times": {"relaxation_and_ground_state": ["The learned potential PET-MAD, first guess at the structure, which DFT may not use (16 atoms): 12 s on 4 vCPUs (Intel Xeon).", "r²SCAN single point, 12 runs: from 14 s (16 atoms, 175 k-points, light settings) to 3.3 min (16 atoms, 384 k-points, spin-polarised) on 4 vCPUs, summing to 16 min.", "r²SCAN single point, 2 runs (16 atoms, 175 k-points, spin-polarised, light settings): 10 to 22 s each on 16 vCPUs.", "r²SCAN relaxation (16 atoms, 150 k-points, spin-polarised, 5 steps): 5 s on one H100 GPU.", "r²SCAN relaxation, 2 runs (16 atoms, 5 steps): 58 s (150 k-points) and 81 s (384 k-points) on 4 vCPUs.", "r²SCAN single point with band energies (16 atoms, 384 k-points, bands at 178 k-points, spin-polarised): 6 s on one H100 GPU.", "Together these used 81 vCPU-minutes and 11 s of an H100."]}}